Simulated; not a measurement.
{"material": "MnSb on AlSb(001)", "family": "semiconductors under one contact", "design": {"semiconductor": "AlSb", "face": "(001)", "contact": "MnSb"}, "method": "Our DFT code. The contact is strained by up to 7% to fit the semiconductor's face, in up to eight orientations. For each, the learned potential PET-MAD searches where the two crystals end and how their outer atoms lie. Cells are ranked by its interface energy plus its energy for straining 1 nm of the contact. The lowest four, of those within 0.4 J/m² of the lowest, are relaxed in r²SCAN with PAW at 480 eV. Each alternates semiconductor and contact, with no vacuum and two interfaces, which are searched separately. Unless the face is polar, its barrier is the mean of the two. The electrostatic potential in the semiconductor's middle places the bulk's HSE06 band edges against r²SCAN's Fermi level, and the result is the mean over the cells. A cell's k-mesh is shifted to leave out the zone's centre and its other high-symmetry points, so that r²SCAN's narrow gap holds the Fermi level back less. VASP supplied the edges' small steps from the k-mesh to the true extrema, and the valence edge's rise by spin–orbit coupling.", "check_against_measurements": {"summary": "The calculated electron barriers were compared with 84 published values, for cleanly laid metals and a few silicides on 16 semiconductors, and their difference between two semiconductors under one contact was 0.42 eV off (root mean square), or 0.38 eV without two partly finished cases. Diamond, SiC, GaN and ZnO were then set aside, as their barriers had been 0.6 to 1.2 eV off in separate checks of changing the contact, and on the other eleven it was 0.30 eV off, against 0.58 eV for predicting none, with barriers that were 0.16 eV too low on average, and nearly 0.4 eV on ZnS, ZnTe and CdTe. The difference between two contacts on one III–V crystal was worse than predicting none, and so was that between two nitrides or other such compounds on Si or Ge. On Ge, counting a later comparison, six of the seven contacts that were calculated under 0.35 eV measure 0.49 to 0.60. The ordered alloys, InAs, GaSb, AlSb, AlP, BP, BAs, BeTe, CdSe, the polar faces of CdS, compound contacts on any of these but Si and Ge, hole barriers, interface energies and the effect of changing the face are unchecked.", "properties": {"electron barrier": {"bar": "missed, with an error in a change of 0.42 eV, against a bar of 0.40 and 1.50 for predicting no change, once two partly finished cases are counted", "least_change_taken_as_resolved": "0.45 eV"}}, "failed": {"a barrier's change between two contacts on one III–V crystal": "an error in a change of 0.22 eV, against a bar of 0.40 and 0.17 for predicting no change", "a barrier's change between two nitrides or other such compounds on Si or Ge": "an error in a change of 0.36 eV, against a bar of 0.40 and 0.26 for predicting no change"}}, "no_result": "2 of its 2 cells gave no result, as their electrons didn't reach self-consistency, their distances or energies were impossible, or their runs were lost.", "run_times": ["structure search with the learned potential PET-MAD, 2 runs (115 to 178 atoms): 989 to 1,019 s each on 16 vCPUs (AMD EPYC)."]}